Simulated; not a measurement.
{"formula": "Zr5ZnAl4", "space_group": "P4/mmm", "property": "optical response and colour of a metal", "method": {"name": "r²SCAN", "program": "dft", "known_error": "In our tests on 21 metals, its reflectance near 633 nm missed the measured one by 4 percentage points in the median, but by 19 to 28 in copper, TiN and AuAl₂, and in an earlier test by 38 in VN."}, "notes": ["The spectrum is that of independent particles, without local fields or spin–orbit coupling. The free electrons' damping isn't calculated, but taken as 0.1 eV. The transitions between bands are smeared by 0.1 eV, and their lifetimes, which would smooth peaks and dips, are left out.", "A reflectance is a flat surface's at normal incidence, and the colour is that of its mirror reflection in daylight. They and ε are means over polarisations. The film is free-standing and has that mean ε, and the sunlight is AM1.5G. The sphere is far smaller than the wavelength, and a value for a range is a mean over photon energy.", "These are the figures of the magnetic order that is given, and can change much with that order. The plasma energy and colour can be far off if the moments are false.", "The lowest plasmon is taken as the first energy at which ε₁ rises through zero with an ε₂ under 2, or under 5 if that zero is sharp. The strongest peak of energy loss can lie far higher. Over 8 eV ε₁ often grazes zero, so the plasmon can be many eV wide, and another zero could have counted. Its energy hasn't been tested against measurement."], "caution": "The crystal's structure or ground state is in some doubt; see the notes after the results.", "values": {"unscreened_plasma_energy_of_free_electrons_eV": 4.59, "least_unscreened_plasma_energy_over_polarisations_eV": 3.26, "polarisation_of_plasmon_and_onset": "across c", "lowest_plasmon_eV": 16.13, "interband_onset_eV": null, "reflectance_percent": {"450 nm": 49, "550 nm": 47, "633 nm": 50, "650 nm": 51}, "permittivity_at_633_nm": {"ε1": 0.4, "ε2": 17}, "interband_ε2": {"0.5 eV": 50, "0.75 eV": 33, "1 eV": 27, "1.25 eV": 21, "1.5 eV": 17, "2 eV": 16, "3 eV": 15, "5 eV": 9.3}, "colour_CIELAB": {"L*": 75, "a*": 3, "b*": -1, "C*": 3}, "sunlight_absorbed_by_an_opaque_piece_percent": 43, "daylight_through_a_10_nm_film_percent": 28, "width_of_hyperbolic_range_eV": 0.0, "absorption_of_a_small_sphere_in_water_um2_per_um3": {"400 to 700 nm": 15, "700 to 1350 nm": 6.7}, "mean_interband_ε2_from_800_to_2500_nm": 28}, "structure": {"cell": {"a": 3.04, "c": 20.605}, "sites": [["Zr", "1a", 0, 0, 0], ["Zr", "2g", 0, 0, 0.203], ["Zr", "2g", 0, 0, 0.4038], ["Zn", "1d", 0.5, 0.5, 0.5], ["Al", "2h", 0.5, 0.5, 0.1014], ["Al", "2h", 0.5, 0.5, 0.3038]], "relaxed_in": "r²SCAN", "starting_structure": "a calculated one from the Alexandria database"}, "ground_state": {"method": "r²SCAN", "program": "dft", "energy_above_hull_meV_per_atom": 75, "magnetic_order": "ferromagnetic", "kind_of_order_is_decided_in_this_method": false}, "notes_on_the_results": {"notes": ["The free electrons' plasma energy is 4.59 eV (5.1 across c and 3.3 along c). The plasmon is given for light polarised across c, where the crystal conducts best. That polarisation's ε₁ first rises through zero at 2.01 eV, but with an ε₂ of 16 that is too damped to count as a plasmon. The lowest zero that is sharp, or has little loss, is the plasmon at 16.13 eV.", "For light polarised across c, the ε₂ of the transitions between bands is already over 1 at 0.3 eV, the lowest energy that is looked at, so no onset is given. A clear window, in which it stays under 1 just above the plasmon, is looked for only where the plasmon lies under 5 eV.", "At 633 nm, by axis, ε is −0.38 + 17i across c and 2.0 + 17i along c. Depending on the polarisation, it reflects 51% across c and 49% along c, a contrast of 3 points by the unrounded values.", "The absorption of a small sphere of it in water has no strong, clear peak between 0.5 and 5 eV, but rises to 55 μm² per μm³ by 5 eV. The sphere's plasmon needs ε₁ near −3.5 and a small ε₂.", "From 5.43 eV to 6.12 eV, ε₁ is negative for one polarisation and positive for another, and that is the widest of several such stretches. But to count as hyperbolic it has to be larger in size than ε₂ in both, and no such range is 0.05 eV wide. Within that stretch it comes nearest at 5.96 eV, where ε is −3.5 + 8.7i across c and 1.1 + 7.4i along c.", "The remaining notes are on the crystal's structure and ground state.", "The magnetic order is undecided, since the lowest states are too close to rank with confidence. DFT often gives a metal weak moments that the real one lacks, so this one's may not be real."]}, "run_times": {"this_property": ["r²SCAN single point with independent-particle optics (10 atoms, 512 k-points, 128-point k-mesh for the optics, 126 bands, k·p interpolation between the k-points, spin-polarised): 51 s on 16 vCPUs (AMD EPYC)."]}}